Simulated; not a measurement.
{"material": "amorphous SiO₂/largely crystalline HfO₂ with an oxide layer of 50% Ba and 50% Mg, at 10.9×10¹⁴ cations/cm²", "family": "thinner and thicker dipole layers between amorphous silica and largely crystalline hafnia", "design": {"dopant": "Ba", "codopant": "Mg", "share": 50, "cations": 12}, "added_cations_1e14_per_cm2": {"Ba": 5.44, "Mg": 5.44}, "method": "Learned potentials made this structure. NEP89 quenched the two films, and PET-MAD relaxed them, and then, with every mass set to 25 u, melted the middle of the stack at 5000 K, held it at 3200 K for 4.5 ps, cooled it to 1400 K in 9 ps and then to 100 K, and relaxed it. r²SCAN at 500 eV (PAW, Γ point, dipole correction) then relaxed it for up to 12 steps, towards 0.12 eV/Å. Atoms tagged 0 stayed where the potentials put them, and those tagged 2 moved as one body. The undoped stacks' and crystalline oxides' values were calculated beforehand in the DFT code, with the same PAW files. A threshold shift is the vacuum step of a blank, which is the same stack with a layer of HfO₂, less this stack's. The blank's layer has as many cations as this one. What HSE06 adds to the blank is taken from a blank with eight. No cell was tested for whether bonds still join the silica to the hafnia.", "check_against_measurements": "At this dose the method failed its check. With La, Al and Y, mean shifts from the blank were 0.37 V off, where predicting no shift gives 0.29, though the three came out in the measured order. From the stack with no layer, which wasn't the check's zero, they were 0.20 V off. The measured values were interpolated or scaled from other doses, and the other elements and quantities are unchecked at this one. No measured shift was compared for Ba. Measured with Mg alone, in other stacks: −0.2 V (Ritzenthaler et al., ICICDT 2015) and −0.5 V (Sato et al., VLSI Symposium 2008), both at unknown doses.", "limits": "There is no silicon channel, gate metal or fixed charge, and the layer was put at the interface by hand. The potentials have no explicit long-range electrostatics. PET-MAD's energies favour large dipoles more than r²SCAN's do, so it probably exaggerates differences between layers. The slab's free faces can set its gap. The melt's height is fixed by an assumed volume for each oxide, which the added thickness mostly repeats.", "note": "This is one small glass. Its step scatters from glass to glass by 0.6 to 1.2 V, depending on the layer, so only the mean of many is a prediction. A state's shares are as the DFT code divides it among the atoms, and another division would give other shares.", "zero_of_the_shifts": "The blank only adds HfO₂ to HfO₂, which should shift nothing, yet its vacuum step lies 0.41 ± 0.05 V from that of the stack with no layer, for an unknown cause. So the zero of these shifts is unsure by about that much, and those from the blank were mostly more negative than the measured ones.", "threshold_shift_of_all_cells_V": {"mean": -1.386, "standard_error": 0.094, "cells": 127, "mean_from_the_stack_with_no_layer": -0.976}, "r2SCAN": {"vacuum_step_hafnia_less_silica_eV": -0.758, "slab_gap_eV": 4.252, "highest_filled_state_shares": {"O": 0.94, "Si": 0.0, "Hf": 0.04, "Mg": 0.0, "Ba": 0.01}, "lowest_empty_state_shares": {"O": 0.63, "Si": 0.1, "Hf": 0.03, "Mg": 0.16, "Ba": 0.07}, "threshold_shift_V": -0.929, "largest_force_left_eV_per_angstrom": 0.119, "dopants": {"Ba": {"effective_coordination_number": 5.7, "oxygen_bond_angstrom": 2.717, "share_of_its_oxygens_on_Si": 0.66, "share_of_its_oxygens_on_Hf": 0.38}, "Mg": {"effective_coordination_number": 3.92, "oxygen_bond_angstrom": 1.998, "share_of_its_oxygens_on_Si": 0.79, "share_of_its_oxygens_on_Hf": 0.21}}, "Si_O_Si_bridges": 39, "oxygens_on_one_Si": 18, "O_O_bonds": 0}, "structure_from_the_learned_potentials": {"cell_angstrom": [10.5, 10.5, 30.0], "elements": "O O O O O Si O Si O O O O Si O Si O Si O Si O O O O Si O Si Si Si O Si O O O Si O Si Si O Si Si O O Si O O Si O Si O O O O O O O Si Si O O O O Si O O O O O O Si O O Si O Hf O O O O Hf Hf O O Hf O O Hf O O Hf O Hf O O O O O Hf O Hf O O O O O O O Hf O O O Hf Hf Hf O O Hf O Hf Hf O O O Hf Hf Hf O O O O O O Hf Hf Hf O O Hf O O O O O O Hf O O O O Mg O Mg O O O O Mg Ba Ba Mg Mg Ba O Ba O Mg O Ba Ba", "tags": "000101110101011001100000000101101110000000101101110011000101111110111101122221211211221121212222121122221221211221121212221111222112111211111212111111111111111111111111", "positions_angstrom": [[1.98, 3.914, 7.915], [7.871, 2.614, 8.033], [5.545, 5.747, 6.537], [3.143, 3.671, 10.453], [4.013, 0.08, 5.957], [1.552, 5.387, 14.262], [0.869, 7.623, 11.117], [0.352, 6.091, 11.374], [9.98, 6.447, 5.155], [9.148, 5.785, 17.238], [4.756, 4.007, 8.305], [4.685, 3.529, 13.291], [0.583, 4.335, 8.645], [8.607, 0.904, 15.143], [5.976, 3.213, 12.334], [0.914, 9.46, 8.895], [7.845, 2.907, 6.418], [1.102, 5.547, 12.69], [2.141, 10.372, 9.501], [8.814, 4.104, 5.897], [8.344, 1.584, 5.583], [6.611, 7.559, 8.214], [1.002, 4.284, 5.501], [5.262, 9.753, 6.573], [1.362, 9.98, 6.381], [8.335, 0.04, 6.105], [10.143, 5.045, 5.996], [9.359, 10.076, 14.562], [5.351, 8.254, 5.95], [4.922, 6.723, 11.326], [0.1, 10.413, 13.577], [2.798, 0.661, 8.209], [8.596, 1.51, 10.352], [8.508, 4.498, 11.779], [2.216, 3.88, 14.271], [9.176, 7.733, 5.794], [5.084, 4.227, 6.735], [10.095, 8.07, 7.09], [2.203, 3.553, 6.327], [0.196, 9.522, 7.446], [6.27, 3.27, 6.167], [4.989, 9.603, 8.16], [3.507, 2.855, 14.278], [9.394, 0.018, 7.36], [9.386, 3.502, 12.66], [4.57, 3.991, 9.931], [2.123, 1.965, 6.022], [2.467, 8.14, 11.353], [6.971, 9.846, 9.921], [5.279, 5.336, 10.576], [6.756, 10.362, 6.444], [8.835, 9.25, 5.176], [2.985, 9.154, 10.193], [7.002, 4.514, 12.469], [10.26, 2.956, 8.818], [2.582, 0.539, 6.609], [6.294, 7.138, 6.667], [5.381, 7.953, 10.408], [7.734, 7.048, 5.986], [2.671, 8.763, 12.803], [8.343, 4.098, 10.209], [9.078, 5.307, 15.67], [5.46, 7.031, 12.85], [9.222, 6.024, 11.705], [1.427, 0.663, 10.664], [10.331, 5.324, 7.598], [5.616, 2.846, 10.734], [0.654, 5.114, 10.097], [8.749, 2.748, 9.377], [3.292, 6.756, 11.322], [3.7, 4.014, 5.919], [6.019, 8.778, 9.183], [8.034, 6.288, 14.921], [1.826, 7.338, 23.317], [5.323, 0.654, 24.845], [0.075, 0.968, 23.018], [5.322, 3.462, 24.783], [5.167, 4.775, 20.772], [8.826, 2.087, 23.312], [5.296, 0.873, 19.315], [8.854, 10.106, 21.042], [1.823, 0.655, 24.84], [3.597, 3.538, 20.735], [7.065, 7.669, 19.033], [5.327, 8.715, 24.791], [5.326, 7.339, 23.321], [2.017, 7.97, 17.411], [3.272, 10.498, 19.781], [3.576, 10.003, 24.416], [1.812, 8.059, 21.087], [0.077, 10.005, 24.414], [6.534, 2.499, 18.942], [3.575, 0.969, 23.024], [8.826, 5.902, 24.842], [5.321, 5.901, 24.844], [7.079, 8.747, 22.839], [0.245, 3.675, 20.69], [0.075, 6.221, 23.022], [1.882, 1.338, 19.145], [5.325, 7.5, 21.219], [1.824, 5.901, 24.838], [3.575, 6.222, 23.022], [1.822, 3.462, 24.777], [7.075, 6.222, 23.029], [3.614, 2.444, 19.011], [3.569, 3.491, 22.827], [0.073, 4.751, 24.407], [5.442, 10.06, 20.897], [0.075, 8.742, 22.836], [9.896, 9.369, 15.99], [6.902, 3.494, 20.626], [3.571, 4.752, 24.408], [5.324, 2.087, 23.315], [8.822, 2.854, 20.977], [0.461, 2.793, 18.879], [7.076, 10.005, 24.42], [5.315, 2.202, 21.182], [1.824, 2.086, 23.309], [7.201, 9.112, 20.624], [1.828, 8.713, 24.786], [8.824, 3.463, 24.781], [0.07, 3.493, 22.824], [10.373, 8.895, 20.723], [3.912, 8.625, 17.023], [0.667, 9.334, 17.524], [8.819, 7.505, 21.083], [7.073, 3.496, 22.829], [7.075, 0.972, 23.031], [8.827, 8.714, 24.794], [8.459, 3.79, 15.587], [4.765, 10.447, 17.441], [7.073, 4.752, 24.413], [5.503, 6.319, 19.481], [3.704, 8.816, 20.735], [9.952, 8.156, 18.74], [8.83, 0.656, 24.842], [8.812, 6.456, 19.125], [1.819, 2.208, 21.154], [2.101, 4.72, 20.403], [2.92, 1.462, 13.77], [10.186, 5.354, 19.898], [3.584, 8.745, 22.835], [0.541, 10.303, 19.37], [8.826, 7.341, 23.322], [0.183, 5.352, 15.177], [8.287, 9.08, 13.82], [1.763, 0.59, 17.236], [5.167, 7.723, 15.799], [3.49, 0.889, 16.204], [4.52, 5.547, 17.986], [8.373, 2.493, 14.036], [7.297, 5.134, 19.472], [4.255, 7.988, 18.971], [3.143, 9.554, 15.37], [2.662, 6.382, 14.803], [6.76, 1.076, 10.794], [5.63, 4.979, 15.859], [7.294, 9.027, 16.794], [7.291, 7.423, 13.595], [2.039, 10.237, 13.856], [8.718, 2.07, 17.737], [4.116, 2.709, 15.749], [1.835, 5.397, 17.901], [7.075, 10.386, 18.962], [3.845, 7.825, 14.158], [6.816, 1.904, 12.747], [1.337, 2.773, 11.826], [9.607, 9.775, 11.068]]}, "structure_after_r2SCAN": {"cell_angstrom": [10.5, 10.5, 30.0], "elements": "O O O O O Si O Si O O O O Si O Si O Si O Si O O O O Si O Si Si Si O Si O O O Si O Si Si O Si Si O O Si O O Si O Si O O O O O O O Si Si O O O O Si O O O O O O Si O O Si O Hf O O O O Hf Hf O O Hf O O Hf O O Hf O Hf O O O O O Hf O Hf O O O O O O O Hf O O O Hf Hf Hf O O Hf O Hf Hf O O O Hf Hf Hf O O O O O O Hf Hf Hf O O Hf O O O O O O Hf O O O O Mg O Mg O O O O Mg Ba Ba Mg Mg Ba O Ba O Mg O Ba Ba", "tags": "000101110101011001100000000101101110000000101101110011000101111110111101122221211211221121212222121122221221211221121212221111222112111211111212111111111111111111111111", "positions_angstrom": [[1.98, 3.914, 7.915], [7.871, 2.614, 8.033], [5.545, 5.747, 6.537], [3.204, 3.67, 10.466], [4.013, 0.08, 5.957], [1.672, 5.314, 14.148], [0.923, 7.584, 11.027], [0.392, 6.074, 11.337], [9.98, 6.447, 5.155], [9.26, 5.738, 17.028], [4.756, 4.007, 8.305], [4.757, 3.543, 13.176], [0.583, 4.335, 8.645], [8.706, 0.798, 14.961], [6.053, 3.198, 12.262], [0.914, 9.46, 8.895], [7.845, 2.907, 6.418], [1.191, 5.52, 12.602], [2.195, 10.306, 9.481], [8.814, 4.104, 5.897], [8.344, 1.584, 5.583], [6.611, 7.559, 8.214], [1.002, 4.284, 5.501], [5.262, 9.753, 6.573], [1.362, 9.98, 6.381], [8.335, 0.04, 6.105], [10.143, 5.045, 5.996], [9.502, 10.012, 14.358], [5.351, 8.254, 5.95], [4.988, 6.678, 11.249], [0.226, 10.418, 13.382], [2.798, 0.661, 8.209], [8.631, 1.506, 10.338], [8.563, 4.495, 11.732], [2.282, 3.79, 14.134], [9.176, 7.733, 5.794], [5.084, 4.227, 6.735], [10.095, 8.07, 7.09], [2.203, 3.553, 6.327], [0.196, 9.522, 7.446], [6.27, 3.27, 6.167], [4.989, 9.603, 8.16], [3.6, 2.806, 14.126], [9.394, 0.018, 7.36], [9.454, 3.476, 12.563], [4.622, 3.974, 9.92], [2.123, 1.965, 6.022], [2.536, 8.048, 11.218], [7.013, 9.844, 9.863], [5.392, 5.311, 10.502], [6.756, 10.362, 6.444], [8.835, 9.25, 5.176], [3.042, 9.024, 10.02], [7.068, 4.493, 12.427], [10.26, 2.956, 8.818], [2.582, 0.539, 6.609], [6.294, 7.138, 6.667], [5.436, 7.964, 10.408], [7.734, 7.048, 5.986], [2.782, 8.678, 12.648], [8.359, 4.119, 10.162], [9.2, 5.228, 15.488], [5.532, 6.96, 12.765], [9.268, 6.022, 11.671], [1.569, 0.532, 10.728], [10.331, 5.324, 7.598], [5.682, 2.825, 10.672], [0.683, 5.086, 10.08], [8.753, 2.75, 9.37], [3.36, 6.665, 11.183], [3.7, 4.014, 5.919], [6.033, 8.783, 9.166], [8.189, 6.213, 14.705], [2.04, 7.2, 23.042], [5.538, 0.517, 24.57], [0.29, 0.83, 22.743], [5.537, 3.324, 24.508], [5.381, 4.653, 20.537], [9.041, 1.95, 23.037], [5.506, 0.765, 19.065], [9.055, 9.992, 20.79], [2.038, 0.517, 24.565], [3.814, 3.419, 20.467], [7.258, 7.557, 18.782], [5.541, 8.577, 24.516], [5.541, 7.201, 23.046], [2.207, 7.918, 17.177], [3.482, 10.364, 19.477], [3.791, 9.866, 24.141], [2.018, 7.954, 20.804], [0.292, 9.868, 24.139], [6.747, 2.392, 18.678], [3.789, 0.832, 22.75], [9.04, 5.765, 24.567], [5.535, 5.764, 24.57], [7.294, 8.609, 22.565], [0.462, 3.562, 20.42], [0.29, 6.084, 22.748], [2.102, 1.239, 18.87], [5.534, 7.382, 20.951], [2.038, 5.764, 24.563], [3.789, 6.084, 22.747], [2.036, 3.324, 24.502], [7.289, 6.085, 22.754], [3.836, 2.326, 18.741], [3.783, 3.354, 22.552], [0.287, 4.613, 24.132], [5.64, 9.944, 20.641], [0.289, 8.604, 22.562], [10.068, 9.272, 15.739], [7.114, 3.375, 20.361], [3.786, 4.614, 24.134], [5.538, 1.95, 23.041], [9.041, 2.739, 20.674], [0.699, 2.71, 18.6], [7.291, 9.867, 24.146], [5.525, 2.074, 20.908], [2.038, 1.949, 23.034], [7.4, 8.998, 20.378], [2.043, 8.575, 24.511], [9.038, 3.326, 24.506], [0.285, 3.355, 22.549], [10.584, 8.802, 20.458], [4.105, 8.562, 16.806], [0.84, 9.247, 17.28], [9.031, 7.395, 20.829], [7.288, 3.358, 22.555], [7.29, 0.835, 22.756], [9.041, 8.576, 24.519], [8.574, 3.716, 15.44], [4.988, 10.364, 17.176], [7.288, 4.615, 24.138], [5.713, 6.191, 19.243], [3.91, 8.704, 20.465], [10.142, 8.066, 18.49], [9.044, 0.518, 24.567], [9.01, 6.356, 18.914], [2.037, 2.083, 20.874], [2.319, 4.608, 20.176], [3.066, 1.41, 13.575], [10.408, 5.245, 19.632], [3.798, 8.608, 22.56], [0.743, 10.223, 19.121], [9.041, 7.203, 23.047], [0.311, 5.268, 15.05], [8.457, 9.016, 13.562], [1.948, 0.487, 16.966], [5.355, 7.63, 15.609], [3.683, 0.796, 15.963], [4.7, 5.393, 17.785], [8.454, 2.426, 13.926], [7.51, 5.029, 19.257], [4.463, 7.859, 18.711], [3.339, 9.474, 15.124], [2.808, 6.285, 14.67], [6.796, 1.051, 10.765], [5.791, 4.895, 15.642], [7.497, 8.899, 16.579], [7.398, 7.368, 13.432], [2.174, 10.192, 13.643], [8.947, 1.906, 17.561], [4.233, 2.643, 15.581], [2.023, 5.342, 17.702], [7.284, 10.276, 18.71], [3.965, 7.753, 14.003], [6.868, 1.88, 12.69], [1.36, 2.713, 11.753], [9.631, 9.714, 11.004]]}, "run_times": ["melt and quench of 2 cells with the learned potential PET-MAD, 64 runs (168 atoms): 2,081 to 5,093 s each on 4 vCPUs (AMD EPYC, Intel Xeon).", "r²SCAN relaxation, 127 runs (168 atoms): 87 to 958 s each on 16 vCPUs (AMD EPYC, Intel Xeon).", "HSE06 single point, 4 runs (168 atoms): 447 to 773 s each on 16 vCPUs (AMD EPYC, Intel Xeon)."]}